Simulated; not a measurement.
{"formula": "RbAg2NbCl8", "space_group": "P-1", "property": "electric field gradients and quadrupole couplings", "method": {"name": "r²SCAN+rVV10", "program": "dft", "known_error": "In our tests on 74 crystals, 83 quadrupole couplings of various elements lay typically 10% from the measured ones, and within 25% four times in five, though small ones can be far off."}, "notes": ["The gradients are for atoms at rest. Vzz is the tensor's principal value of largest size. A coupling is the size of eQVzz/h, for the isotope's tabulated quadrupole moment Q (Stone, IAEA, INDC(NDS)-0833, 2021). A site's number counts its element's sites in the structure's order.", "The remaining notes are on the crystal's structure and ground state.", "r²SCAN+rVV10 puts Cu's and Ag's filled d levels too high, so such a compound's gap is typically 1 to 2 eV too narrow, and can close."], "caution": "Some of these results are doubtful; see the notes after them.", "structure": {"cell": {"a": 6.192, "b": 6.732, "c": 8.345, "alpha": 72.11, "beta": 82.76, "gamma": 84.07}, "sites": [["Rb", "1a", 0, 0, 0], ["Ag", "2i", 0.489, 0.4939, 0.8048], ["Nb", "1g", 0, 0.5, 0.5], ["Cl", "2i", 0.0448, 0.5149, 0.7775], ["Cl", "2i", 0.1637, 0.8197, 0.3833], ["Cl", "2i", 0.3426, 0.3079, 0.4932], ["Cl", "2i", 0.5053, 0.7999, 0.9263]], "relaxed_in": "r²SCAN+rVV10", "starting_structure": "a calculated one from the Alexandria database"}, "values": {"sites": {"Rb": {"Vzz_1e21_V_per_m2": -3.62, "asymmetry": 0.16, "isotope": "87Rb", "quadrupole_coupling_size_MHz": 11.7, "highest_NQR_line_MHz": 5.86}, "Ag": {"Vzz_1e21_V_per_m2": 7.79, "asymmetry": 0.83}, "Nb": {"Vzz_1e21_V_per_m2": 3.2, "asymmetry": 0.79, "isotope": "93Nb", "quadrupole_coupling_size_MHz": 24.7, "highest_NQR_line_MHz": 3.91}, "Cl1": {"Vzz_1e21_V_per_m2": 7.4, "asymmetry": 0.67, "Vzz_axis": "towards a neighbouring Nb", "isotope": "35Cl", "quadrupole_coupling_size_MHz": 14.6, "highest_NQR_line_MHz": 7.84}, "Cl2": {"Vzz_1e21_V_per_m2": 6.12, "asymmetry": 0.27, "Vzz_axis": "towards a neighbouring Nb", "isotope": "35Cl", "quadrupole_coupling_size_MHz": 12.1, "highest_NQR_line_MHz": 6.11}, "Cl3": {"Vzz_1e21_V_per_m2": -6.96, "asymmetry": 0.64, "Vzz_axis": "at 89° to its shortest bond (to Nb)", "isotope": "35Cl", "quadrupole_coupling_size_MHz": 13.7, "highest_NQR_line_MHz": 7.33}, "Cl4": {"Vzz_1e21_V_per_m2": -6.32, "asymmetry": 0.58, "Vzz_axis": "at 88° to its shortest bond (to Ag)", "isotope": "35Cl", "quadrupole_coupling_size_MHz": 12.5, "highest_NQR_line_MHz": 6.58}}}, "ground_state": {"method": "r²SCAN+rVV10", "program": "dft", "energy_above_hull_meV_per_atom": 90, "magnetic_order": "none"}, "notes_on_the_results": {"notes": ["By Löwdin's projections, Cl1's p orbital along the axis of Vzz holds 1.71 electrons, and the two across it 1.84 each on average; Cl3's p orbital along the axis of Vzz holds 1.84 electrons, and the two across it 1.75 each on average; Cl4's p orbital along the axis of Vzz holds 1.95 electrons, and the two across it 1.85 each on average. These counts move charge from anions to cations, so they compare only between sites with like neighbours, and to about 0.03 electron. In our tests an imbalance of under 0.2 electron followed the gradient poorly.", "Where the asymmetry is near 1, Vzz's sign and axis say little.", "The remaining notes are on the crystal's structure and ground state.", "The crystal's relaxation moved far from the starting structure."]}, "run_times": {"this_property": ["r²SCAN+rVV10 single point with electric field gradients (12 atoms, 120 k-points): 21 s on 16 vCPUs (Intel Xeon).", "r²SCAN+rVV10 single point (12 atoms, 120 k-points): 22 s on 16 vCPUs (Intel Xeon).", "Together these used 11 vCPU-minutes."]}}